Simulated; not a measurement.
{"formula": "ZrGeAs", "space_group": "Pnma", "property": "plasma frequency and Fermi velocity", "method": {"name": "r²SCAN", "program": "The DFT code and BoltzTraP2 26.3.1", "known_error": "In our tests on 28 metals, its plasma frequencies missed the measured ones by 13% in the median and were mostly too high, most of all in the magnets Fe and FeSn, at 1.7 and 2.6 times the measured."}, "notes": ["BoltzTraP2 interpolated the bands from 396 irreducible k-points. The sums over the Fermi surface are at 300 K, without spin–orbit coupling. The plasma frequency is Drude's, unscreened. All electrons are taken to have one mean free path λ, which isn't calculated. Correlations that make electrons heavier are left out."], "caution": "The crystal's structure or ground state is in some doubt; see the notes after the results.", "structure": {"cell": {"a": 6.654, "b": 3.647, "c": 9.394}, "sites": [["Zr", "4c", 0.2225, 0.25, 0.1608], ["Ge", "4c", 0.1216, 0.25, 0.4563], ["As", "4c", 0.1076, 0.25, 0.851]], "relaxed_in": "r²SCAN", "starting_structure": "a calculated one from the Materials Project"}, "values": {"plasma_frequency_eV": 3.45, "rms_fermi_velocity_1e5_m_per_s": 4.24, "resistivity_times_mean_free_path_1e-16_ohm_m2": 18.6, "lowest_plasma_frequency_eV": 2.29, "highest_plasma_frequency_eV": 3.94, "resistivity_times_mean_free_path_along_best_axis_1e-16_ohm_m2": 13.6, "resistivity_times_mean_free_path_along_worst_axis_1e-16_ohm_m2": 44.3}, "ground_state": {"method": "r²SCAN", "program": "dft", "energy_above_hull_meV_per_atom": 116, "magnetic_order": "none"}, "notes_on_the_results": {"notes": ["The plasma frequency is 3.94 eV along a, 3.87 along b and 2.29 along c, with a root mean square of 3.45. On their own k-mesh, these sums have 0.48 states per eV and atom at the Fermi level.", "The resistivity times λ is 13.6 × 10⁻¹⁶ Ω m² along a, 15.5 along b and 44.3 along c, with a harmonic mean of 18.6.", "The remaining notes are on the crystal's structure and ground state.", "Another structure of this formula, one built by analogy with a form of ZrGeSb, in space group P4/nmm, lies 42 meV per atom below the crystal."]}, "run_times": {"this_property": ["r²SCAN single point with band energies, 5 runs (12 atoms, 192 k-points): from 19 s (bands at 72 k-points) to 34 s (bands at 320 k-points) on 16 vCPUs (Intel Xeon), summing to 2.3 min.", "BoltzTraP2, band interpolation and Boltzmann transport, 3 runs (12 atoms, 6 bands): from 3 s (168 irreducible k-points) to 4 s (396 irreducible k-points) on 4 vCPUs (Intel Xeon), summing to 11 s.", "Together these used 37 vCPU-minutes."]}}